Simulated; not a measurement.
{"formula": "BNH3F3", "space_group": "Pbca", "property": "spin–orbit splittings at the band edges", "method": {"name": "r²SCAN with spin–orbit coupling", "program": "dft", "known_error": "In our tests on 11 semiconductors with no atom heavier than tellurium, r²SCAN's split-off energies were typically 5% under the measured ones (in Carrier and Wei, arXiv:cond-mat/0403409), while its gaps are usually too narrow, and its spin splittings have had only one test against measurement (Sakano et al., arXiv:1205.3005)."}, "notes": ["The bands, and so the gap, were made self-consistent with spin–orbit coupling, with no atom moved.", "The crystal has an inversion, which with time reversal keeps every level twofold, so no band's spins are split.", "The remaining notes are on the crystal's structure and ground state.", "In a crystal of molecules, the gap in r²SCAN+rVV10 was typically 35 to 45% narrower than by G₀W₀ in our tests."], "structure": {"cell": {"a": 7.814, "b": 9.075, "c": 7.811}, "sites": [["B", "8c", 0.1019, 0.1723, 0.1636], ["N", "8c", 0.2349, 0.0913, 0.0462], ["H", "8c", 0.1443, 0.5912, 0.0966], ["H", "8c", 0.202, -0.0161, 0.0256], ["H", "8c", 0.2423, 0.1404, 0.9287], ["F", "8c", 0.0552, 0.6746, 0.4215], ["F", "8c", 0.086, 0.0945, 0.317], ["F", "8c", 0.1596, 0.185, 0.6951]], "relaxed_in": "r²SCAN+rVV10", "starting_structure": "a measured one from the Crystallography Open Database"}, "values": {"r²SCAN_gap_without_the_coupling_eV": 8.73, "r²SCAN_gap_with_the_coupling_eV": 8.73, "valence_top_at": "Γ", "conduction_bottom_at": "Γ", "valence_spin_splitting_meV": 0, "valence_spin_splitting_coefficient_α_eV_Å": 0, "conduction_spin_splitting_meV": 0, "conduction_spin_splitting_coefficient_α_eV_Å": 0}, "ground_state": {"method": "r²SCAN+rVV10", "program": "dft", "energy_above_hull_meV_per_atom": 0, "magnetic_order": "none"}, "notes_on_the_results": {"notes": ["Without the coupling, neither edge is a threefold level that lies clear of the other bands, so no split-off energy is given.", "The remaining notes are on the crystal's structure and ground state.", "Its volume ends 7% smaller than in the measured structure from which it began. The calculation leaves out thermal and zero-point expansion."]}, "run_times": {"this_property": ["r²SCAN single point, 2 runs (64 atoms): 6 s (3×3×3 k-mesh) and 11 s (64 k-points) on 16 vCPUs (AMD EPYC).", "r²SCAN single point with band energies, 2 runs (64 atoms, 3×3×3 k-mesh): 8 s (bands at 4 k-points) and 17 s (bands at 42 k-points) on 16 vCPUs (AMD EPYC).", "r²SCAN+SOC single point with band energies (64 atoms, 3×3×3 k-mesh, with a search for the band edges over many further k-points): 26 s on 16 vCPUs (AMD EPYC).", "Together these used 18 vCPU-minutes."]}}